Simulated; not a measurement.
{"formula": "ScNb5C6", "space_group": "C2/m", "property": "Bader charges", "method": {"name": "r²SCAN, with Bader's analysis of the density", "program": "our DFT code", "known_error": "In our tests on over 100 crystals, our DFT code's and VASP's mean charges of an element differed by 0.01 e in the median, and by about 0.3 e at most, in perchlorates, where our DFT code's match a calculation with all the electrons."}, "notes": ["A Bader charge is not an oxidation state: in a salt it's usually smaller, and in an alloy it also counts how the atoms share the space.", "Our own script averages the atoms' charges, and gives any maximum of the density on a bond between two like atoms of a non-metal or metalloid to those atoms.", "Electrons between the atoms, as in an electride, count as an atom's unless the density has a maximum there."], "structure": {"cell": {"a": 5.506, "b": 9.533, "c": 5.51, "beta": 109.46}, "sites": [["Sc", "2a", 0, 0, 0], ["Nb", "2d", 0, 0.5, 0.5], ["Nb", "4g", 0, 0.3341, 0], ["Nb", "4h", 0, 0.1637, 0.5], ["C", "4i", 0.2525, 0, 0.7496], ["C", "8j", 0.2472, 0.3319, 0.7455]], "relaxed_in": "r²SCAN", "starting_structure": "a calculated one from the Alexandria database"}, "values": {"mean_charges_e": {"Sc": 1.71, "Nb": 1.87, "C": -1.84}, "mean_basin_volumes_Å3": {"Sc": 8.5, "Nb": 10.9, "C": 12.2}}, "ground_state": {"method": "r²SCAN", "program": "our DFT code", "energy_above_hull_meV_per_atom": 0, "magnetic_order": "none"}, "run_times": {"this_property": ["Our DFT code, r²SCAN single point with Bader charges (12 atoms, 9×9×9 k-mesh): 12 s on 16 vCPUs (AMD EPYC)."]}}